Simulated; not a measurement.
{"title": "Next cycle's ligand exchange, on α-cristobalite SiO₂(101) with 4.9 single silanols per nm²: first SnCl₄ binds at O–H and loses Cl as HCl; then H₂O replaces the grafted group's Cl with OH, releasing HCl (three times); and in this step Hf(NMe₂)₄ binds at the grafted group's O–H and loses NMe₂ as HNMe₂", "sort": "next cycle's ligand exchange", "process": "Steps of this sort occur in a precursor's half-cycle of atomic layer deposition. These molecules and this surface are one of many combinations that were calculated for comparison, and need not be a working process.", "equation": "Sn–O–H* + Hf(NMe₂)₄ → Sn–O–Hf(NMe₂)₃* + HNMe₂", "notation": "A star marks what is bound to the surface. The atoms before a grafted atom count the surface's hydrogens that its ligands have taken, and it may be bonded to more. NMe₂ is dimethylamido.", "surface": "α-cristobalite SiO₂(101) with 4.9 single silanols per nm², carrying the product of O–H* + SnCl₄ → O–SnCl₃* + HCl, and then of O–SnCl₃* + H₂O → O–SnCl₂(OH)* + HCl, and then of O–SnCl₂(OH)* + H₂O → O–SnCl(OH)₂* + HCl, and then of O–SnCl(OH)₂* + H₂O → O–Sn(OH)₃* + HCl. Its Sn atom is bonded to one O and one OH of the face's own", "molecules": ["SnCl₄, tin tetrachloride", "H₂O, water", "Hf(NMe₂)₄, tetrakis(dimethylamido)hafnium (TDMAH)", "HNMe₂, dimethylamine"], "series": [{"series": "on α-cristobalite SiO₂(101) with 4.9 single silanols per nm²: first SnCl₄ binds at O–H and loses Cl as HCl; then H₂O replaces the grafted group's Cl with OH, releasing HCl (three times); and in this step M(NMe₂)₄ binds at the grafted group's O–H and loses NMe₂ as HNMe₂", "what_changes": "the central atom M", "here": "Hf"}, {"series": "on α-cristobalite SiO₂(101) with 4.9 single silanols per nm²: first SnCl₄ binds at O–H and loses Cl as HCl; then H₂O replaces the grafted group's Cl with OH, releasing HCl (three times); and in this step HfL₄ binds at the grafted group's O–H and loses L as HL", "what_changes": "the ligand L", "here": "NMe₂"}, {"series": "on α-cristobalite SiO₂(101) with 4.9 single silanols per nm², at a grafted M–OH: Hf(NMe₂)₄ binds at O–H and loses NMe₂ as HNMe₂", "what_changes": "the hydroxide or amide that is grafted beneath", "here": "Sn(OH)₃"}], "method": {"slab": "The slab was cut from the bulk crystal, with two sheets of tetrahedra. Its lowest layers are held at the bulk's places, and their cut bonds are capped with H. Its top was annealed with the learned potential PET-MAD-S 1.6, and r²SCAN+rVV10 then chose among several forms. The cell has r²SCAN+rVV10's own lattice constants. For this record DFT relaxed all but the 40 held atoms of the slab's 118 (SnSi₃₂H₁₈O₆₇), in a periodic cell of 12.86 by 12.86 Å at 99° (1.63 nm²) that is 32.5 Å high.", "dft": "Plane-wave PAW DFT in our DFT code, with a cutoff of 540 eV (around which the plane waves fade out), the Γ point alone, Gaussian smearing of 0.01 eV and a dipole correction. Each gas is one molecule in a box, at the same cutoff. Structures were converged on r²SCAN+rVV10's own forces, to 0.03 eV/Å unless a doubt says otherwise, by our optimiser, in which a learned potential only chooses the next point. Each energy is then a single point with a search for lower electronic states, magnetic ones included. The values in HSE06-D3(BJ), rev-vdW-DF2, RPBE and ωB97M-V are such single points on r²SCAN+rVV10's structures, and not those methods' own minima or saddles. RPBE has no dispersion term, so can put a state that dispersion binds, as it does a large adsorbed molecule, far too high.", "search": "Paths were searched with the potential PET-MAD (PET-MAD-S 1.6, learned from r²SCAN without spin), with D3(BJ) added. From 8 choices of reacting atoms it relaxed 210 poses with the bonds half made, tried to climb from 32 of them to saddles, and drove the bonds from 20 other starts, and found 33 paths, repeats included. The choices were of these sorts: at an OH bonded to one Sn, with that group's own hydrogen; at an OH bonded to one Sn, with the proton of a neighbour, an OH bonded to one Sn. A second learned potential made 182 further searches for saddles and relaxed 200 poses of the adsorbed gas. The path that is given began as the second potential's proposal. 7 of the lowest paths were then tried in DFT. The record gives one that runs downhill from the gas if there is one, and otherwise the lowest, preferring those without side reactions. Each saddle has a negative curvature in DFT, and was followed down on both sides. A lower path, or another reaction altogether, may exist. Any barrier between the gas and the path's start wasn't searched for in DFT.", "zero_point_terms": "They are harmonic, from the vibrations of 16 atoms at and around the reacting bonds, with all the others held. Each is for r²SCAN+rVV10's own states, and needn't suit a method whose value is between others. None is given for a value whose free molecule isn't wholly among those atoms.", "warnings": "The optimiser's points go through the program's interface for dynamics, which can warn of a trajectory's energy whenever the search jumps to an unrelated structure. A real change of electronic state at a given structure shows against its single point, and is then listed as a doubt."}, "known_errors": ["This sort of step missed our check against measurements. Against 4 measured apparent activation energies, of silanes with silica's OH and of water with Al–CH₃, with zero-point terms added, r²SCAN+rVV10 was off by 0.27 eV on average (31% of their mean size), and too low in 2. On the same structures the error was 0.26 eV (30%) in HSE06-D3(BJ), 0.28 eV (33%) in rev-vdW-DF2, 0.48 eV (56%) in RPBE. Of 5 differences over 0.3 eV between those cases, r²SCAN+rVV10 had the right sign in 3, and was off by 0.45 eV (55%) on average. One reference was measured in supercritical CO₂, and one is our slope through two measured rates. No barrier of a metal precursor, or on a nitride, was checked. As a rough test of energies, one molecule's ligand exchanges in r²SCAN+rVV10 released this share of a whole cycle's measured heat, which includes the film's condensation: 72% for Al₂O₃.", "In 97 random steps of this kind, searched with one potential, a second search with twice the tries found a path more than 0.1 eV lower, or one with no barrier, in 16, where barriers averaged 0.9 eV. Three slower ones hadn't ended, and neither search can find a mechanism that wasn't among its routes.", "On our structures, mostly of non-metals, VASP's single points repeated 133 of r²SCAN+rVV10's barriers to 0.008 eV on average (1% of their mean size), and 159 reaction energies to 0.012 eV (1%). A finer k-mesh moved such values by under 0.01 eV on average (under 1%), and by 0.17 eV at most.", "Energies are electronic ones, extrapolated to no smearing, with no zero-point, thermal or entropy terms and no spin–orbit coupling. They hold for this slab and coverage, and the slab's size wasn't varied for this case."], "doubts": ["Some of these results are doubtful; see the notes after them."], "reacting_bonds": {"site_and_mechanism": "at an OH bonded to one Sn, with that group's own hydrogen", "bonds_to_form": ["H112–N130", "Hf119–O110"], "bonds_to_break": ["O110–H112"], "bonds_free_to_break_or_stay": ["Hf119–N130"]}, "outcome": "One saddle was found on the path. The path's largest rise is from the path's end to the products apart.", "values": [{"quantity": "barrier", "definition": "The energy of the saddle less that of the adsorbed complex. The path itself starts 0.15 eV above the latter, and no barrier between those two was calculated.", "eV": {"r²SCAN+rVV10": 0.31, "HSE06-D3(BJ)": 0.32, "rev-vdW-DF2": 0.28, "RPBE": 0.2, "ωB97M-V": 0.42}, "agreement": "The slab's 4 methods with dispersion span 0.14 eV, or 45% of r²SCAN+rVV10's value.", "zero_point_term_to_add_eV": {"r²SCAN+rVV10": -0.1}}, {"quantity": "saddle's energy from the gas", "definition": "The energy of the saddle less that of the reactants apart. It's negative where the saddle lies below the gas's level.", "eV": {"r²SCAN+rVV10": -2.31, "HSE06-D3(BJ)": -2.08, "rev-vdW-DF2": -1.95, "RPBE": -0.11, "ωB97M-V": -2.25}, "agreement": "The slab's 4 methods with dispersion agree on the sign, and span 0.36 eV, or 16% of r²SCAN+rVV10's value. RPBE, without dispersion, has the same sign as r²SCAN+rVV10."}, {"quantity": "reverse barrier", "definition": "The energy of the saddle less that of the path's end.", "eV": {"r²SCAN+rVV10": 0.96, "HSE06-D3(BJ)": 0.95, "rev-vdW-DF2": 0.92, "RPBE": 0.85, "ωB97M-V": 1.06}, "agreement": "The slab's 4 methods with dispersion span 0.14 eV, or 15% of r²SCAN+rVV10's value.", "zero_point_term_to_add_eV": {"r²SCAN+rVV10": -0.18}}, {"quantity": "largest rise", "definition": "Each method's own largest rise from one state to a later one, between the reactants and the products, among the states that it calculated. In r²SCAN+rVV10 it's from the path's end to the products apart.", "eV": {"r²SCAN+rVV10": 1.62, "HSE06-D3(BJ)": 1.51, "rev-vdW-DF2": 1.48, "RPBE": 0.48, "ωB97M-V": 1.66}, "agreement": "The slab's 4 methods with dispersion span 0.18 eV, or 11% of r²SCAN+rVV10's value.", "zero_point_term_to_add_eV": {"r²SCAN+rVV10": -0.1}}, {"quantity": "adsorption energy", "definition": "The energy of the adsorbed complex less that of the reactants apart. It's negative where the gas binds, before it reacts. Only places near the reacting sites were searched.", "eV": {"r²SCAN+rVV10": -2.62, "HSE06-D3(BJ)": -2.4, "rev-vdW-DF2": -2.23, "RPBE": -0.31, "ωB97M-V": -2.67}, "agreement": "The slab's 4 methods with dispersion agree on the sign, and span 0.44 eV, or 17% of r²SCAN+rVV10's value. RPBE, without dispersion, has the same sign as r²SCAN+rVV10."}, {"quantity": "reaction energy", "definition": "The energy of the products apart less that of the reactants apart. It's negative where the step releases energy. The surface after was relaxed from this path's end, and may not be in its lowest form.", "eV": {"r²SCAN+rVV10": -1.65, "HSE06-D3(BJ)": -1.53, "rev-vdW-DF2": -1.39, "RPBE": -0.48, "ωB97M-V": -1.65}, "agreement": "The slab's 4 methods with dispersion agree on the sign, and span 0.26 eV, or 16% of r²SCAN+rVV10's value. RPBE, without dispersion, has the same sign as r²SCAN+rVV10."}, {"quantity": "reaction energy to the lowest product found", "definition": "The same equation's energy, to the lowest product found, which DFT relaxed from a like state that this or another case had reached on the same face. This case's series take this value. Its route or site, before it relaxed: at an OH on Sn, with the protons on and beside the graft free to move. In it O103 is bonded to Si81, Hf119 and Sn109; O104 is bonded to H114 and Si82; O110 is bonded to H112 and Sn109; H112 is bonded to O110; O113 is bonded to H115, Sn109 and Hf119; H114 is bonded to O104; H115 is bonded to O113; O116 is bonded to H118 and Sn109; H118 is bonded to O116; Hf119 is bonded to N130, N139, O103, N148, O113 and O85.", "eV": {"r²SCAN+rVV10": -2.39, "HSE06-D3(BJ)": -2.29, "rev-vdW-DF2": -2.06, "RPBE": -0.49, "ωB97M-V": -2.47}, "agreement": "The slab's 4 methods with dispersion agree on the sign, and span 0.41 eV, or 17% of r²SCAN+rVV10's value. RPBE, without dispersion, has the same sign as r²SCAN+rVV10."}, {"quantity": "reaction energy before anything leaves", "definition": "The energy of the path's end less that of the reactants apart.", "eV": {"r²SCAN+rVV10": -3.27, "HSE06-D3(BJ)": -3.04, "rev-vdW-DF2": -2.87, "RPBE": -0.96, "ωB97M-V": -3.32}, "agreement": "The slab's 4 methods with dispersion agree on the sign, and span 0.45 eV, or 14% of r²SCAN+rVV10's value. RPBE, without dispersion, has the same sign as r²SCAN+rVV10."}, {"quantity": "desorption energy of what leaves", "definition": "The energy of the products apart less that of the path's end. It includes the surface's relaxation afterwards, and no barrier to it was searched for.", "eV": {"r²SCAN+rVV10": 1.62, "HSE06-D3(BJ)": 1.51, "rev-vdW-DF2": 1.48, "RPBE": 0.48, "ωB97M-V": 1.66}, "agreement": "The slab's 4 methods with dispersion agree on the sign, and span 0.18 eV, or 11% of r²SCAN+rVV10's value. RPBE, without dispersion, has the same sign as r²SCAN+rVV10.", "zero_point_term_to_add_eV": {"r²SCAN+rVV10": -0.1}}], "rate_constants": {"about": "log₁₀ of rates in s⁻¹ over one saddle at one site, by harmonic transition-state theory. Each takes its method's energies, and r²SCAN+rVV10's quantum vibrations of the atoms that the zero-point terms cover, with those under 50 cm⁻¹ raised to that. The spread is that of the methods with dispersion. It isn't the whole error, since tunnelling, other paths, anharmonic motion and the other atoms' entropy are left out. None is given where a barrier is too low for the theory, or from a molecule that the method binds by under 3kT. They haven't been checked against measurements, and aren't rates of growth or etching.", "tables": [{"of": "From the adsorbed complex over the saddle. The molecule can desorb instead, so this doesn't rank gases by how readily they react. The products lie above this saddle, so the whole step can be far slower.", "rates": [{"celsius": 100, "log10_per_second": {"r²SCAN+rVV10": 9.7, "HSE06-D3(BJ)": 9.6, "rev-vdW-DF2": 10.2, "RPBE": 11.2, "ωB97M-V": 8.3}, "spread_in_decades": 1.9}, {"celsius": 200, "log10_per_second": {"r²SCAN+rVV10": 10.4, "HSE06-D3(BJ)": 10.3, "rev-vdW-DF2": 10.8, "RPBE": 11.6, "ωB97M-V": 9.3}, "spread_in_decades": 1.5}, {"celsius": 300, "log10_per_second": {"r²SCAN+rVV10": 10.8, "HSE06-D3(BJ)": 10.8, "rev-vdW-DF2": 11.1, "RPBE": 11.8, "ωB97M-V": 9.9}, "spread_in_decades": 1.2}, {"celsius": 400, "log10_per_second": {"r²SCAN+rVV10": 11.1, "HSE06-D3(BJ)": 11.1, "rev-vdW-DF2": 11.4, "RPBE": 11.9, "ωB97M-V": 10.3}, "spread_in_decades": 1.1}]}, {"of": "Backwards from the path's end over the saddle. The molecule can desorb instead, so this doesn't rank gases by how readily they react.", "rates": [{"celsius": 100, "log10_per_second": {"r²SCAN+rVV10": 2.3, "HSE06-D3(BJ)": 2.4, "rev-vdW-DF2": 2.9, "RPBE": 3.7, "ωB97M-V": 0.9}, "spread_in_decades": 2.0}, {"celsius": 200, "log10_per_second": {"r²SCAN+rVV10": 4.6, "HSE06-D3(BJ)": 4.7, "rev-vdW-DF2": 5.1, "RPBE": 5.7, "ωB97M-V": 3.5}, "spread_in_decades": 1.6}, {"celsius": 300, "log10_per_second": {"r²SCAN+rVV10": 6.1, "HSE06-D3(BJ)": 6.2, "rev-vdW-DF2": 6.5, "RPBE": 7.1, "ωB97M-V": 5.2}, "spread_in_decades": 1.3}, {"celsius": 400, "log10_per_second": {"r²SCAN+rVV10": 7.2, "HSE06-D3(BJ)": 7.2, "rev-vdW-DF2": 7.5, "RPBE": 8.0, "ωB97M-V": 6.4}, "spread_in_decades": 1.1}]}]}, "notes": ["In the potential, 2 of the 33 paths that were found reached the product with no saddle.", "In the search for the lowest product the protons around the graft could move. So its bridging O usually keeps an H, with a neighbouring group having lost one instead, and the graft can gain a further bond to the surface. The equation shows neither."], "states": {"about": "All of these are r²SCAN+rVV10's, unless a key names another method. An atom's number is its place in the cell, and a bonded neighbour is any atom within about 1.3 times the sum of the covalent radii, which at a saddle can be a mere contact. Energies count from the surface before the step, with any arriving gas far away. An imaginary wavenumber is from DFT's curvature along a direction that the optimiser's model gave, so its size is a lower limit. Stiff vibrations are the harmonic ones above 1300 cm⁻¹, of the atoms around the reacting bonds alone. A slab's gap and edges are those of the whole thin slab at its k-points, surface states and underside included, so they aren't the material's own. Where a molecule has no bound empty level, its LUMO is a state of its box. The dipole is the whole cell's, and is positive where its positive end is on top.", "in_order": [{"state": "the surface before the step", "is": "a minimum", "lengths_Å": {"O110–H112": 0.96}, "stiff_vibrations_per_cm": [3791], "bonded_neighbours_Å": {"O110": "H112 0.96, Sn109 1.99", "H112": "O110 0.96"}, "bader_charges_e": {"O110": -1.22, "H112": 0.59}, "gap_eV": {"r²SCAN+rVV10": 5.01, "HSE06-D3(BJ)": 6.25}, "band_edges_from_the_vacuum_eV": {"r²SCAN+rVV10": {"highest_filled": -7.86, "lowest_empty": -2.85}, "HSE06-D3(BJ)": {"highest_filled": -8.81, "lowest_empty": -2.56}}, "dipole_e_Å": 0.11}, {"state": "the arriving gas", "is": "a molecule of HfC₈H₂₄N₄", "lengths_Å": {"Hf119–N130": 2.04}, "bonded_neighbours_Å": {"Hf119": "N121 2.03, N139 2.03, N148 2.04, N130 2.04", "N130": "C129 1.44, C131 1.45, Hf119 2.04"}, "bader_charges_e": {"Hf119": 2.4, "N130": -1.27}, "homo_lumo_gap_eV": {"r²SCAN+rVV10": 4.44, "HSE06-D3(BJ)": 4.79}}, {"state": "the adsorbed complex", "is": "a minimum off the path, the lowest that was found with the gas whole, which may lie at another site", "energy_eV": -2.62, "lengths_Å": {"Hf119–N130": 2.05, "N148–Sn109": 2.14, "Hf119–O116": 2.3}, "bonded_neighbours_Å": {"Sn109": "O98 1.99, O113 2.00, O116 2.06, O110 2.11, O103 2.33, N148 2.14", "O116": "H118 0.96, Sn109 2.06, Hf119 2.30", "Hf119": "N139 2.05, N130 2.05, N121 2.05, N148 2.42, O116 2.30, O110 2.35", "N130": "C129 1.45, C131 1.45, Hf119 2.05", "N148": "C149 1.47, C147 1.47, Sn109 2.14, Hf119 2.42"}, "bader_charges_e": {"Sn109": 2.52, "O116": -1.28, "Hf119": 2.51, "N130": -1.26, "N148": -1.23, "sum over the atoms from the gas": 0.23}, "gap_eV": {"r²SCAN+rVV10": 2.43, "HSE06-D3(BJ)": 3.29}, "dipole_e_Å": 0.2, "other_bonds_since_the_reactants": "Sn109–N148 and O116–Hf119 formed"}, {"state": "the path's start", "is": "a minimum", "energy_eV": -2.47, "lengths_Å": {"H112–N130": 2.7, "Hf119–O110": 2.35, "O110–H112": 0.97, "Hf119–N130": 2.06}, "other_bonds_since_the_reactants": "Sn109–N121 and O116–Hf119 formed, and Hf119–N121 lengthened by over a fifth"}, {"state": "the saddle", "is": "a saddle", "energy_eV": -2.31, "lengths_Å": {"H112–N130": 1.46, "Hf119–O110": 2.34, "O110–H112": 1.12, "Hf119–N130": 2.16}, "angles_deg": {"O110–H112–N130": 144, "Hf119–N130–H112": 74, "H112–O110–Hf119": 72, "N130–Hf119–O110": 66}, "imaginary_wavenumber_per_cm": 510, "bonded_neighbours_Å": {"O110": "H112 1.12, Sn109 2.06, Hf119 2.34", "H112": "O110 1.12, Hf119 2.26", "Hf119": "N148 2.03, N139 2.04, N130 2.16, N121 2.33, H112 2.26, O116 2.29, O110 2.34", "N130": "C131 1.46, C129 1.46, Hf119 2.16"}, "bader_charges_e": {"O110": -1.31, "H112": 0.57, "Hf119": 2.52, "N130": -1.25}, "gap_eV": {"r²SCAN+rVV10": 3.35, "HSE06-D3(BJ)": 4.22}, "dipole_e_Å": 0.67, "other_bonds_since_the_reactants": "Sn109–N121 and O116–Hf119 formed"}, {"state": "the path's end", "is": "a minimum", "energy_eV": -3.27, "lengths_Å": {"H112–N130": 1.02, "Hf119–O110": 2.08, "O110–H112": 2.68, "Hf119–N130": 2.34}, "bonded_neighbours_Å": {"O110": "Sn109 2.03, Hf119 2.08", "H112": "N130 1.02", "Hf119": "N139 2.04, N148 2.07, N121 2.33, N130 2.34, O110 2.08, O116 2.33", "N130": "H112 1.02, C131 1.48, C129 1.48, Hf119 2.34"}, "bader_charges_e": {"O110": -1.31, "H112": 0.39, "Hf119": 2.54, "N130": -1.12}, "gap_eV": {"r²SCAN+rVV10": 3.43, "HSE06-D3(BJ)": 4.28}, "dipole_e_Å": 0.67, "other_bonds_since_the_reactants": "Sn109–N121 and O116–Hf119 formed"}, {"state": "the surface after the step", "is": "a minimum", "lengths_Å": {"Hf119–O110": 1.95}, "bonded_neighbours_Å": {"O110": "Hf119 1.95, Sn109 2.09", "Hf119": "O110 1.95, O116 2.29, N148 2.04, N139 2.04, N121 2.30"}, "bader_charges_e": {"O110": -1.27, "Hf119": 2.5}, "gap_eV": {"r²SCAN+rVV10": 2.68, "HSE06-D3(BJ)": 3.6}, "band_edges_from_the_vacuum_eV": {"r²SCAN+rVV10": {"highest_filled": -4.64, "lowest_empty": -1.96}, "HSE06-D3(BJ)": {"highest_filled": -5.26, "lowest_empty": -1.67}}, "dipole_e_Å": 0.77, "other_bonds_since_the_reactants": "Sn109–N121 and O116–Hf119 formed"}, {"state": "the leaving gas", "is": "a molecule of C₂H₇N", "lengths_Å": {"H112–N130": 1.01}, "bonded_neighbours_Å": {"H112": "N130 1.01", "N130": "H112 1.01, C131 1.45, C129 1.45"}, "bader_charges_e": {"H112": 0.34, "N130": -1.03}, "homo_lumo_gap_eV": {"r²SCAN+rVV10": 5.15, "HSE06-D3(BJ)": 5.6}}]}, "structures": {"about": "Positions in Å of the reacting groups and the atoms that hold them, with the vacuum along +z. The slab is periodic in its plane, so two bonded atoms may be printed a cell apart. The minima and saddles are r²SCAN+rVV10's.", "the path's start": "Sn109 2.78 11.24 15.37; O110 3.02 9.12 15.22; H112 2.27 8.75 14.75; O116 1.33 10.65 16.72; Hf119 2.48 8.84 17.50; C120 3.89 11.83 18.10; N121 3.94 10.78 17.08; C122 5.34 10.39 16.86; H123 4.21 11.42 19.07; H124 4.56 12.67 17.86; H125 2.87 12.21 18.21; H126 5.95 11.24 16.52; H127 5.42 9.59 16.12; H128 5.76 10.02 17.79; C129 1.52 6.06 16.42; N130 1.16 7.41 16.82; C131 -0.20 7.74 16.43; H132 1.61 5.94 15.33; H133 2.47 5.78 16.87; H134 0.76 5.34 16.76; H135 -0.53 8.66 16.92; H136 -0.90 6.95 16.74; H137 -0.33 7.86 15.34; C138 4.87 6.92 16.98; N139 4.12 7.70 17.95; C140 4.79 7.67 19.23; H141 4.37 6.91 16.01; H142 4.98 5.88 17.30; H143 5.88 7.32 16.82; H144 4.27 8.30 19.96; H145 4.84 6.65 19.64; H146 5.83 8.03 19.15; C147 1.55 8.15 20.22; N148 1.75 9.30 19.35; C149 1.16 10.48 19.93; H150 1.96 7.24 19.76; H151 2.05 8.28 21.19; H152 0.48 7.97 20.41; H153 1.19 11.31 19.22; H154 0.11 10.32 20.21; H155 1.69 10.79 20.85", "the saddle": "Sn109 2.81 11.23 15.33; O110 3.21 9.21 15.26; H112 2.36 8.50 15.40; O116 1.44 10.66 16.78; Hf119 2.80 9.00 17.56; C120 3.80 11.99 18.16; N121 4.00 10.96 17.14; C122 5.44 10.74 16.95; H123 4.15 11.64 19.13; H124 4.36 12.90 17.92; H125 2.74 12.24 18.25; H126 5.94 11.65 16.59; H127 5.62 9.94 16.23; H128 5.90 10.44 17.89; C129 2.27 6.26 16.01; N130 1.72 7.57 16.33; C131 0.27 7.51 16.48; H132 1.77 5.84 15.12; H133 3.33 6.33 15.79; H134 2.14 5.55 16.83; H135 -0.13 8.47 16.81; H136 -0.03 6.76 17.22; H137 -0.21 7.25 15.53; C138 5.42 7.39 17.28; N139 4.44 7.96 18.19; C140 4.86 7.76 19.56; H141 5.16 7.57 16.24; H142 5.51 6.30 17.41; H143 6.42 7.82 17.45; H144 4.16 8.22 20.26; H145 4.95 6.69 19.81; H146 5.85 8.21 19.74; C147 1.50 7.83 19.93; N148 1.71 9.10 19.26; C149 0.88 10.14 19.85; H150 2.08 7.03 19.44; H151 1.81 7.86 20.98; H152 0.45 7.53 19.90; H153 0.99 11.07 19.30; H154 -0.18 9.86 19.83; H155 1.15 10.31 20.90", "the path's end": "Sn109 2.78 11.12 15.33; O110 3.34 9.17 15.20; H112 1.31 7.43 15.35; O116 1.34 10.29 16.58; Hf119 2.94 8.70 17.18; C120 3.42 11.75 18.31; N121 3.83 10.85 17.23; C122 5.30 10.85 17.13; H123 3.76 11.36 19.28; H124 3.85 12.75 18.19; H125 2.33 11.83 18.33; H126 5.69 11.84 16.87; H127 5.63 10.13 16.38; H128 5.74 10.55 18.09; C129 2.63 5.92 15.56; N130 1.75 6.97 16.14; C131 0.69 6.36 16.97; H132 2.04 5.17 15.03; H133 3.33 6.38 14.87; H134 3.18 5.44 16.37; H135 0.04 7.14 17.36; H136 1.16 5.85 17.82; H137 0.12 5.64 16.39; C138 5.63 7.18 16.89; N139 4.65 7.76 17.79; C140 5.19 7.82 19.13; H141 5.27 7.17 15.86; H142 5.86 6.14 17.17; H143 6.57 7.74 16.90; H144 4.53 8.37 19.81; H145 5.35 6.81 19.55; H146 6.17 8.33 19.14; C147 2.02 7.57 19.85; N148 1.84 8.69 18.94; C149 0.79 9.54 19.45; H150 2.76 6.86 19.48; H151 2.35 7.90 20.85; H152 1.08 7.02 20.00; H153 0.61 10.38 18.78; H154 -0.16 8.99 19.57; H155 1.05 9.94 20.45"}, "notes_on_the_results": {"doubts": ["The prepared surface is metastable. ", "By the path's start, Sn109–N121 and O116–Hf119 formed, and Hf119–N121 lengthened by over a fifth too. The equation doesn't show that, and the energies include it.", "Another proposed path, which might be lower, came to nothing in DFT. The path has a hump, at which no saddle was found.", "This path's product lies 0.7 eV above the lowest that was found in r²SCAN+rVV10, so the rise to it is this path's alone, and the step's may be far lower."]}, "run_times": ["search for the lowest product with the learned potential PET-MAD and D3(BJ), 5 runs (117 to 155 atoms): 263 to 605 s each on 16 vCPUs (AMD EPYC, Intel Xeon).", "first guesses at the step's saddles with the learned potential PET-MAD and D3(BJ), 5 runs (117 to 155 atoms): 291 to 574 s each on 16 vCPUs (AMD EPYC, Intel Xeon).", "relaxations with a learned potential, and not DFT, 6 runs (115 to 155 atoms): 32 to 59 s each on one shared H100.", "checks of the proposed structures with the learned potential PET-MAD and D3(BJ), 6 runs (117 to 155 atoms): 31 to 566 s each on 8 vCPUs (AMD EPYC, Intel Xeon).", "r²SCAN+rVV10 relaxation in our DFT code, with the learned potential PET-MAD choosing the steps, 34 runs (112 to 155 atoms): 25 to 807 s each on 16 vCPUs (AMD EPYC, AMD EPYC 9755, Intel Xeon).", "r²SCAN+rVV10 single point in our DFT code, with a search for lower electronic states, 37 runs (112 to 155 atoms): 40 to 463 s each on 16 vCPUs (AMD EPYC, AMD EPYC 9755, Intel Xeon, Intel Xeon 6975P-C).", "r²SCAN+rVV10 relaxation of a molecule in our DFT code, with the learned potential PET-MAD choosing the steps, 4 runs (3 to 10 atoms): 12 to 90 s each on 8 vCPUs (AMD EPYC, Intel Xeon).", "r²SCAN+rVV10 single point of a molecule in our DFT code, with a search for lower electronic states, 4 runs (3 to 10 atoms): 15 to 83 s each on 8 vCPUs (AMD EPYC, Intel Xeon).", "search for the step's paths with the learned potential PET-MAD and D3(BJ) (155 atoms): 8,260 s on 16 vCPUs (AMD EPYC).", "searches for saddles and their ends with a learned potential, and not DFT, 3 runs (155 atoms): 55 to 250 s each on one shared H100.", "turning groups about their bonds, with no energies: 4 s on 4 vCPUs (AMD EPYC).", "r²SCAN+rVV10 relaxation of a molecule in our DFT code, with the learned potential PET-MAD choosing the steps (37 atoms): 97 s on 16 vCPUs (AMD EPYC).", "r²SCAN+rVV10 single point of a molecule in our DFT code, with a search for lower electronic states (37 atoms): 53 s on 16 vCPUs (AMD EPYC).", "r²SCAN+rVV10 search for saddles and their ends in our DFT code, with the learned potential PET-MAD choosing the steps (155 atoms): 3,900 s on 16 vCPUs (AMD EPYC).", "relaxations with the learned potential PET-MAD and D3(BJ), 2 runs (145 atoms): 135 to 437 s each on 16 vCPUs (AMD EPYC).", "rev-vdW-DF2 single point in our DFT code, with a search for lower electronic states, 2 runs (118 to 145 atoms): 99 to 104 s each on 16 vCPUs (AMD EPYC, Intel Xeon).", "RPBE single point in our DFT code, with a search for lower electronic states, 2 runs (118 to 145 atoms): 44 to 47 s each on 16 vCPUs (AMD EPYC, Intel Xeon).", "HSE06-D3(BJ) single point in our DFT code, with a search for lower electronic states (145 atoms): 23 s on one H100.", "ωB97M-V single point in our DFT code, with a search for lower electronic states (145 atoms): 37 s on one H100.", "rev-vdW-DF2 single point of a molecule in our DFT code, with a search for lower electronic states (37 atoms): 39 s on 16 vCPUs (AMD EPYC).", "RPBE single point of a molecule in our DFT code, with a search for lower electronic states (37 atoms): 22 s on 16 vCPUs (AMD EPYC).", "HSE06-D3(BJ) single point of a molecule in our DFT code, with a search for lower electronic states (37 atoms): 14 s on one H200.", "ωB97M-V single point of a molecule in our DFT code, with a search for lower electronic states (37 atoms): 29 s on one H200.", "rev-vdW-DF2 single point of a molecule in our DFT code, with a search for lower electronic states (10 atoms): 46 s on 8 vCPUs (Intel Xeon).", "RPBE single point of a molecule in our DFT code, with a search for lower electronic states (10 atoms): 22 s on 8 vCPUs (Intel Xeon).", "HSE06-D3(BJ) single point of a molecule in our DFT code, with a search for lower electronic states (10 atoms): 55 s on 8 vCPUs (Intel Xeon).", "ωB97M-V single point of a molecule in our DFT code, with a search for lower electronic states (10 atoms): 137 s on 8 vCPUs (Intel Xeon).", "HSE06-D3(BJ) single point in our DFT code, with a search for lower electronic states (118 atoms): 462 s on 16 vCPUs (Intel Xeon).", "ωB97M-V single point in our DFT code, with a search for lower electronic states (118 atoms): 570 s on 16 vCPUs (AMD EPYC).", "rev-vdW-DF2 single points on 4 structures in our DFT code, with a search for lower electronic states (155 atoms): 392 s on 16 vCPUs (Intel Xeon).", "RPBE single points on 4 structures in our DFT code, with a search for lower electronic states (155 atoms): 514 s on 16 vCPUs (AMD EPYC).", "HSE06-D3(BJ) single points on 4 structures in our DFT code, with a search for lower electronic states (155 atoms): 1,593 s on 16 vCPUs (Intel Xeon).", "ωB97M-V single points on 4 structures in our DFT code, with a search for lower electronic states (155 atoms): 5,063 s on 16 vCPUs (Intel Xeon).", "r²SCAN+rVV10 force constants by finite differences in our DFT code, 6 runs (37 to 155 atoms): 348 to 2,254 s each on 16 vCPUs (AMD EPYC, Intel Xeon).", "r²SCAN+rVV10 force constants by finite differences in our DFT code (10 atoms): 490 s on 8 vCPUs (Intel Xeon)."]}